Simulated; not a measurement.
{"material": "amorphous Hf₆₃Al₃₇ oxide", "family": "amorphous high-κ oxides", "design": {"base": "Hf", "second": "Al", "second_percent": 37, "third": null, "third_percent": 0, "fourth": null, "fourth_percent": 0, "nitrogen": 0}, "nominal_atomic_percent": {"Al": 13.14, "Hf": 22.38, "O": 64.48}, "method": "One cell of this glass, which learned potentials quenched from the melt and DFT then relaxed. One cell's values scatter about the glass's. Springs kept the hot anions from pairing. So fast a quench leaves more disorder than a real glass has, and the composition may really crystallise or unmix. VASP then calculated the cells in r²SCAN+rVV10 at one k-point, without spin. A cell counts as relaxed if no force is over 0.15 eV/Å. A learned potential proposes how the ions follow a strain or a field, and directions in which it slides are pinned. That can leave one cell's modulus a fifth too high. The moduli are Voigt's averages, an upper bound. Neighbours are counted within 1.32 times the cation's usual distance to its three nearest anions, and their means are over the cations. The mean bond length averages each kind of bond's median. The formation energy is from the elements' crystals and molecules, whose runs had their own cutoff and k-meshes, with no correction. The electrons' responses are plain r²SCAN's. The spectrum is of independent electrons on a finer mesh, with the empty bands raised by HSE06's shift. Tauc's line is fitted where α is 30,000 to 200,000 per cm, and no gap is given where it ends well below the cells' lowest transitions. The index is at 633 nm, from ε∞ in a finite field, with that spectrum's dispersion.", "check_against_measurements": {"summary": "Against measurements on dense films and bulk glasses of oxides and oxynitrides, this method's mean error, and its root-mean-square error in a change, were: density 1% low and 5% (45 cases); Young's modulus 18% low and 21% (29 cases); index 1% high and 3% (34 cases); dielectric constant κ 3% low and 37% (76 cases); Tauc gap 13% low and 23% (31 cases, and 1 with no value). Over amorphous materials of all sorts, they were 1% high and 2% for 50 bond lengths, and 1% high and 13% for 53 coordination numbers. No formation energy or thermal conductivity was compared.", "properties": {"density": {"bar": "met", "least_change_taken_as_resolved": "12%"}, "Young's modulus": {"bar": "missed, with an error in a change of 21% (23% among films), against a bar of 11% and 64% for predicting no change", "least_change_taken_as_resolved": "26%"}, "refractive index": {"bar": "missed, with an error in a change of 4.1% among films, against a bar of 3.5% and 19% for predicting no change", "least_change_taken_as_resolved": "7%"}, "dielectric constant κ": {"bar": "missed, with an error in a change of 37% (45% among films), against a bar of 15% and 90% for predicting no change", "least_change_taken_as_resolved": "57%"}, "Tauc gap": {"bar": "missed, with an error in a change of 23%, against a bar of 9% and 39% for predicting no change", "least_change_taken_as_resolved": "26%"}, "mean bond length": {"bar": "missed, with an error in a change of 2.7% among films, against a bar of 2% and 22% for predicting no change", "least_change_taken_as_resolved": "4%"}, "mean coordination number": {"bar": "missed, with an error in a change of 13% (15% among films), against a bar of 10% and 69% for predicting no change", "least_change_taken_as_resolved": "17%"}}}, "atoms_in_the_cell": {"Al": 12, "Hf": 22, "O": 62}, "density_g_per_cm3": 7.691, "youngs_modulus_gpa": 147.316, "mean_coordination": 5.647, "mean_bond_length_angstrom": 2.019, "formation_energy_ev_per_atom": -3.556, "static_dielectric_constant": 16.648, "refractive_index": 1.977, "tauc_gap_ev": 5.596, "bulk_modulus_gpa": 105.599, "shear_modulus_gpa": 58.113, "electronic_dielectric_constant": 3.809, "hse06_gap_between_levels_at_gamma_ev": 5.411, "failures": [], "structure_from_the_learned_potential": {"cubic_cell_side_angstrom": 10.458, "positions_angstrom": {"Al": [[7.886, 5.092, 9.488], [9.722, 10.324, 6.636], [2.187, 9.592, 6.432], [3.087, 3.577, 8.936], [9.09, 3.917, 3.436], [5.505, 7.063, 9.087], [6.821, 3.957, 5.626], [0.206, 7.594, 6.509], [6.35, 9.798, 3.097], [5.769, 2.748, 0.053], [8.105, 2.298, 8.202], [7.216, 1.075, 5.493]], "Hf": [[8.399, 1.405, 1.046], [1.294, 2.258, 5.358], [9.841, 4.743, 6.724], [3.809, 5.244, 6.395], [6.371, 9.626, 10.325], [1.392, 5.198, 4.027], [6.243, 5.978, 1.545], [0.65, 1.767, 8.695], [3.009, 0.348, 3.279], [6.974, 6.888, 4.949], [3.319, 5.143, 1.228], [3.451, 7.795, 3.467], [2.406, 6.954, 9.027], [4.378, 1.731, 6.707], [0.096, 6.399, 1.237], [5.626, 2.738, 3.225], [3.259, 0.056, 9.496], [8.939, 7.77, 9.026], [9.484, 9.405, 3.565], [0.982, 2.333, 1.439], [5.165, 8.796, 6.597], [0.967, 9.45, 0.859]], "O": [[4.059, 1.818, 2.629], [5.022, 4.428, 2.282], [4.134, 3.544, 10.387], [1.571, 3.106, 10.007], [8.686, 3.969, 8.413], [9.28, 1.063, 7.881], [3.128, 1.333, 5.258], [5.905, 0.337, 6.494], [4.438, 6.738, 2.068], [0.104, 8.801, 5.095], [5.445, 8.842, 8.709], [0.507, 3.082, 7.121], [10.074, 6.377, 7.86], [4.159, 6.226, 9.953], [2.965, 6.33, 4.854], [9.973, 0.172, 1.863], [2.844, 1.865, 8.273], [8.928, 6.058, 0.078], [9.449, 2.748, 2.173], [9.569, 8.76, 7.387], [1.966, 6.447, 2.511], [7.473, 2.529, 6.564], [0.333, 6.124, 5.498], [5.202, 7.827, 4.745], [7.492, 3.521, 4.006], [6.285, 7.661, 0.36], [7.35, 6.159, 3.077], [5.352, 2.843, 5.27], [7.238, 10.208, 1.612], [7.008, 8.145, 6.505], [10.018, 5.301, 2.825], [6.513, 0.875, 3.912], [6.677, 2.36, 1.551], [0.965, 0.462, 6.538], [2.494, 5.105, 8.038], [1.178, 10.436, 9.375], [10.31, 3.662, 4.735], [3.095, 9.277, 4.972], [2.214, 0.718, 1.082], [2.072, 9.093, 2.538], [4.658, 9.5, 2.778], [1.677, 5.795, 0.069], [1.754, 8.066, 7.269], [2.457, 3.922, 5.31], [1.955, 3.906, 2.266], [0.286, 7.919, 10.065], [4.472, 3.594, 7.589], [4.99, 0.795, 10.197], [7.188, 6.498, 8.663], [3.577, 10.112, 7.457], [10.131, 8.126, 2.124], [2.851, 8.685, 10.17], [5.691, 5.36, 5.61], [7.63, 8.722, 3.795], [1.228, 1.466, 3.492], [9.929, 1.895, 10.331], [8.126, 5.244, 5.854], [8.19, 9.501, 9.663], [7.197, 1.917, 9.64], [4.351, 6.977, 7.508], [8.83, 0.379, 5.202], [6.632, 4.5, 0.071]]}}, "structure_relaxed_by_dft": {"cubic_cell_side_angstrom": 10.422, "positions_angstrom": {"Al": [[7.841, 5.064, 9.45], [9.685, 10.282, 6.595], [2.181, 9.562, 6.4], [3.071, 3.561, 8.906], [9.048, 3.915, 3.431], [5.459, 7.055, 9.057], [6.789, 3.957, 5.615], [0.206, 7.566, 6.485], [6.343, 9.741, 3.1], [5.723, 2.709, 0.059], [8.079, 2.285, 8.177], [7.193, 1.085, 5.474]], "Hf": [[8.369, 1.418, 1.032], [1.285, 2.244, 5.331], [9.822, 4.719, 6.707], [3.797, 5.216, 6.367], [6.355, 9.603, 10.299], [1.396, 5.176, 4.003], [6.239, 5.947, 1.531], [0.655, 1.747, 8.657], [3.019, 0.346, 3.277], [6.983, 6.878, 4.947], [3.307, 5.123, 1.212], [3.443, 7.758, 3.432], [2.348, 6.921, 8.992], [4.369, 1.716, 6.701], [0.088, 6.367, 1.236], [5.594, 2.736, 3.221], [3.259, 0.031, 9.472], [8.893, 7.732, 8.988], [9.492, 9.412, 3.533], [0.969, 2.301, 1.43], [5.12, 8.769, 6.551], [0.979, 9.4, 0.845]], "O": [[4.016, 1.841, 2.61], [5.009, 4.42, 2.272], [4.108, 3.531, 10.362], [1.572, 3.084, 9.974], [8.666, 3.953, 8.386], [9.245, 1.053, 7.837], [3.114, 1.317, 5.244], [5.896, 0.341, 6.483], [4.427, 6.712, 2.043], [0.126, 8.793, 5.08], [5.378, 8.84, 8.702], [0.532, 3.073, 7.097], [10.063, 6.356, 7.844], [4.121, 6.203, 9.912], [2.965, 6.307, 4.828], [9.97, 0.209, 1.826], [2.837, 1.846, 8.249], [8.875, 6.031, 0.084], [9.41, 2.754, 2.165], [9.524, 8.725, 7.351], [1.95, 6.44, 2.487], [7.435, 2.533, 6.55], [0.336, 6.107, 5.478], [5.215, 7.809, 4.691], [7.46, 3.491, 4.007], [6.255, 7.643, 0.36], [7.34, 6.128, 3.068], [5.306, 2.856, 5.265], [7.244, 10.165, 1.625], [6.973, 8.124, 6.507], [9.975, 5.297, 2.832], [6.454, 0.86, 3.913], [6.642, 2.343, 1.556], [0.965, 0.462, 6.526], [2.469, 5.08, 8.0], [1.18, 10.378, 9.339], [10.271, 3.649, 4.723], [3.142, 9.233, 4.975], [2.229, 0.693, 1.06], [2.043, 9.069, 2.569], [4.651, 9.467, 2.734], [1.644, 5.741, 0.061], [1.748, 8.046, 7.245], [2.46, 3.898, 5.28], [1.925, 3.893, 2.264], [0.295, 7.872, 10.016], [4.464, 3.579, 7.587], [4.971, 0.822, 10.172], [7.143, 6.473, 8.633], [3.564, 10.082, 7.422], [10.087, 8.115, 2.096], [2.832, 8.631, 10.166], [5.677, 5.363, 5.604], [7.653, 8.692, 3.797], [1.21, 1.429, 3.475], [9.887, 1.91, 10.272], [8.109, 5.23, 5.831], [8.174, 9.468, 9.634], [7.17, 1.893, 9.609], [4.324, 6.963, 7.473], [8.812, 0.41, 5.162], [6.597, 4.459, 0.065]]}}, "run_times": ["melt and quench on the learned potential PET-MAD-S 1.6 (with VASP's single points, to correct its pressure), 4 runs (96 to 104 atoms): 3,769 to 6,631 s each on 4 vCPUs (AMD EPYC, Intel Xeon).", "r²SCAN+rVV10 relaxation in VASP, 6 runs (96 to 104 atoms): 254 to 632 s each on 16 vCPUs (AMD EPYC, Intel Xeon).", "r²SCAN response to a field in VASP, 4 runs (96 to 104 atoms): 673 to 1,090 s each on 16 vCPUs (AMD EPYC, Intel Xeon).", "r²SCAN+rVV10 force constants in VASP, 4 runs (96 to 104 atoms): 527 to 614 s each on 16 vCPUs (AMD EPYC).", "r²SCAN+rVV10 elastic constants in VASP, 6 runs (96 to 104 atoms): 765 to 1,370 s each on 16 vCPUs (AMD EPYC, Intel Xeon).", "HSE06 levels in VASP, 4 runs (96 to 104 atoms): 129 to 412 s each on 16 vCPUs (AMD EPYC, Intel Xeon).", "r²SCAN optical spectrum in VASP, 4 runs (96 to 104 atoms): 561 to 889 s each on 16 vCPUs (AMD EPYC, Intel Xeon).", "melt and quench on the learned potential PET-MAD-S 1.6, 2 runs (96 to 104 atoms): 3,373 to 3,674 s each on 4 vCPUs (Intel Xeon)."]}